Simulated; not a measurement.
{"formula": "CsSmCdSe3", "space_group": "Cmcm", "property": "the gap in a hybrid that is tuned to an exact condition in this crystal", "method": {"name": "an optimally tuned hybrid, starting from the crystal as relaxed in r²SCAN+rVV10", "program": "Our DFT code; Quantum ESPRESSO 7.5 and the patched development version 8.0dev_s227 for the tuning; Wannier90 4.0.3", "run_in": "an optimally tuned hybrid", "in_general": "It is a PBE-based variant of Wing et al.'s hybrid (arXiv:2012.03278). Exact exchange has a share 1/ε∞ at long range. At short range it is tuned until removing an electron from a valence Wannier function costs its level's depth. Elements beyond Ni bring spin–orbit coupling. On 16 simple solids' measured cells, ours missed measured gaps by 0.13 eV on average, 0.4 at worst, allowing for omitted zero-point motion. Quantum ESPRESSO gives the energies, Wannier90 the function, pydefect the images' term and our DFT code the bands. Our own scripts find the share and the function's level and spread, and take spin–orbit coupling and off-mesh edges from a simpler hybrid.", "caveats": ["With r²SCAN's permittivity in place of a hybrid's, this version's gaps lay 0.1 eV under the published method's on average in 16 solids, and 0.3 eV under at most.", "Our PAW files hold the 4f electrons of Sm in the core, as those of a trivalent ion, so its 4f moments and levels are left out unless a method treats that shell by name."]}, "notes": ["The crystal as relaxed in r²SCAN+rVV10 was calculated, with no atom moved, in a hybrid based on PBE whose share of exact exchange changes smoothly with the distance between electrons, from one value to another, and is half-way at 1.3 Å. That distance, set by a range parameter of 0.2 per bohr, is held fixed. Quantum ESPRESSO and Wannier90 tuned the share, and our DFT code gave the bands.", "The share at short range was tuned on a Wannier function of the topmost isolated valence bands (9 per formula unit), the one whose mean level was highest in a first trial. Its centre is at Se, and its spread is 2.66 Å².", "The 4f electrons of Sm are held in the core, so this is the gap between the other bands, and any 4f level inside it is missed. The hybrid's stated error wasn't measured on such crystals.", "Our DFT code can't include spin–orbit coupling with that core."], "structure": {"cell": {"a": 4.306, "b": 15.795, "c": 11.225}, "sites": [["Cs", "4c", 0, 0.2572, 0.25], ["Sm", "4a", 0, 0, 0], ["Cd", "4c", 0, 0.5419, 0.25], ["Se", "4c", 0, 0.9399, 0.25], ["Se", "8f", 0, 0.3771, 0.5483]], "relaxed_in": "r²SCAN+rVV10", "starting_structure": "a measured one from the Crystallography Open Database"}, "values": {"band_gap_by_the_optimally_tuned_hybrid_in_eV": 3.76, "excess_of_the_least_direct_gap_over_the_band_gap_by_the_optimally_tuned_hybrid_in_eV": 0.01, "tuned_share_of_exact_exchange_at_short_range_in_%": 36.2, "spread_of_the_Wannier_function_that_it's_tuned_on_in_Å²": 2.66}, "notes_on_the_results": {"notes": ["At long range the share is 19.4%, the inverse of the electronic permittivity, which by perturbation theory in r²SCAN is 5.16, the mean of the principal values 4.21, 5.61 and 5.66.", "In exact theory, taking an electron out of the highest filled level costs just that level's depth. A solid's bands are too spread out to show whether a hybrid obeys this, so it is asked of the function. In a cell of 36 atoms, with 0.39 eV added for the hole's periodic images, taking the electron out cost 0.15 eV more than the depth at a share of 28%, and within 0.01 eV of the depth at a share of 36%. A straight line through those gives the tuned share, 36.2%. An error of a tenth in the images' term would move that by 2.2 points.", "Band gap in the tuned hybrid, without spin–orbit coupling: 3.76 eV, indirect, from Γ to the zone-boundary point k = (0, 1, 0). The least direct gap is 3.77 eV, at Γ. Here k is in the reciprocal axes of the conventional cell."]}, "run_times": {"this_calculation": ["Our DFT code, r²SCAN DFPT permittivity and Born charges with their ground state (12 atoms, 40 k-points, 80-point k-mesh for the field's response in a reduced basis): 2.4 min on 16 vCPUs (AMD EPYC).", "pydefect, image-charge correction: 2 s on 4 vCPUs (Intel Xeon).", "Our DFT code, PBE-based global hybrid single point with band energies (12 atoms, 24 k-points, bands at 3 k-points): 98 s on 16 vCPUs (AMD EPYC).", "Our DFT code, range-separated hybrid single point (12 atoms, 24 k-points): 99 s on 16 vCPUs (AMD EPYC)."]}}